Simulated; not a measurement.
{"what": "The passage of one Mn atom through graphene with a divacancy rebuilt as three pentagons and three heptagons.", "series": ["Metals through graphene with a divacancy rebuilt as three pentagons and three heptagons (the metal changes)", "Mn through openings in graphene (the opening changes)"], "method": "Plane-wave PAW DFT in our DFT code, with a smooth cutoff about 480 eV, Gaussian smearing of 0.05 eV, a dipole correction and a search for lower electronic states at each minimum and top. Structures, and every value that names no other method, are from r²SCAN+rVV10 on a shifted 2×2 k-mesh, at its own lattice constant. The values of HSE06+rVV10, rev-vdW-DF2, RPBE are single points at those structures, and not their own minima or saddles. HSE06's rVV10 has our DFT code's own fitted damping. RPBE has no dispersion. Each value under energies includes the change that r²SCAN+rVV10 gave on a shifted 4×4 k-mesh. The periodic cell is neutral, with one guest, and the sheet free-standing, with no substrate, metal film or field. Energies are static, with no zero-point or thermal terms, and with collinear spin and no spin–orbit coupling.", "search": "The learned potential PET-MAD-S 1.6 proposed the structures: it dropped the atom on up to ten spots of each face (or of one, where they're alike) and put it at 16 random places in the sheet, all within 2.3 Å of the defect's middle, and relaxed 5 ways through, of which 2 had their minima relaxed in DFT. The minima and tops given here were then relaxed in r²SCAN+rVV10, with every atom free and the cell fixed, the tops by a climbing elastic band. The atom was also dropped into the widest channel in r²SCAN+rVV10 itself. The path is the lowest over all those hops, which may be joined through copies by symmetry. Hops that looked far lower than the highest weren't climbed. No path was tried on which the atom stays behind in place of one of the sheet's, so a lower route may exist. The landings and the path were chosen on the coarser k-mesh. In choosing the deepest minimum, one more within 0.15 eV of the lowest was also compared on the finer one.", "lab_check": "The barriers are unchecked, as we found no measured one for a metal's passage through a known opening. Against related measurements, mostly on supported sheets or bulk crystals, r²SCAN+rVV10 missed two of our marks. Taking a top under the free atom's energy plus 0.3 eV as passable, it gave 4 of 5 reported outcomes (3 of them inferred with DFT's help), but not the only one that was blocked, Au at bilayer silica. For K on graphene it gave a binding 46% (0.46 eV) stronger, and a height just over 7% lower, than those on graphite, against marks of 25% and 7%. It met our marks on 6 bond lengths in graphene's holes (1.2% off on average; 4 are EXAFS fits of N-doped carbon powders) and on adatoms' sites and magnetism (5 of 6 right, but not Co's site).", "known_errors": "The search can miss a lower path or minimum. A second one, with other random starts and twice the effort, moved 5 of 58 random cases' barriers by over 0.1 eV: one down by 0.4 eV (53%), and four up by 8 to 14%. Another learned potential led DFT to a barrier over 0.1 eV lower in 2 of 27 (by 4 to 5%), and to such a deeper minimum in 1 of 28 (by 7% of its binding). Cells about twice as large moved 10 barriers by 0.05 eV on average (1.5% of their mean, but 45% of the smallest), and their binding energies by up to 7%, though the cases that depend most on the k-mesh weren't among them. In 4 cases VASP, on the same structures, differed by up to 0.02 eV in the barrier (at most 8%) and up to 0.13 eV in the binding energy (29% of that one).", "definitions": "A minimum counts if the guest has pulled none of the sheet's atoms from its place and lies within 3.1 Å of the defect's axis, or else only where no other was found. A landing is the lowest such one that an atom dropped from that side relaxed into, which can lie within the sheet, or at which the proposed paths stopped at over 0.5 Å from the middle on that side, if the way from there has the same top. A barrier is the path's top over that landing, so it leaves out the energy to get away again afterwards. The binding energy is the free atom's and the empty sheet's, less that of the deepest minimum that counts, which needn't lie on the path. A height is over the sheet's middle plane, as that lies about the atom. The solid metal is Mn started in its antiferromagnetic γ form, which in r²SCAN+rVV10 slides to bcc.", "doubts": ["Some of these results are doubtful; see the notes after them."], "empty_sheet": {"cell": "C70", "unstrained_lattice_constant_A": 2.455, "faces_are_alike": true, "widest_straight_channel_radius_to_the_nuclei_A": 1.59, "buckling_A": 0.01, "cell_moment_muB": {"r²SCAN+rVV10": 0.0, "HSE06+rVV10": 0.0, "rev-vdW-DF2": 0.0, "RPBE": 0.0}, "about_the_moments": "On the finer k-mesh r²SCAN+rVV10 gives the cell 0.71 μB, so these moments, and the splitting of any levels, come partly from the coarser one.", "work_function_of_the_upper_face_eV": 4.74, "about": "This is the lowest form that was found from starts near the plain cut. One whose atoms have hopped to other sites could be lower."}, "free_atom_moment_muB": {"r²SCAN+rVV10": 5.0, "HSE06+rVV10": 5.0, "rev-vdW-DF2": 5.0, "RPBE": 5.0}, "outcome": "In r²SCAN+rVV10 the cell's moment is 6 μB at the upper landing and 1 at the top, so the barrier assumes that the spin changes freely on the way.", "energies": {"barrier_from_above_eV": {"r²SCAN+rVV10": 3.21, "HSE06+rVV10": 4.07, "rev-vdW-DF2": 2.38, "RPBE": 2.82}, "binding_energy_eV": {"r²SCAN+rVV10": 1.76, "HSE06+rVV10": 1.6, "rev-vdW-DF2": 1.34, "RPBE": 0.96}, "top_over_the_free_atom_eV": {"r²SCAN+rVV10": 1.45, "HSE06+rVV10": 2.47, "rev-vdW-DF2": 1.04, "RPBE": 1.86}, "deepest_minimum_over_the_solid_metal_eV": {"r²SCAN+rVV10": 1.69}, "top_over_the_solid_metal_eV": {"r²SCAN+rVV10": 4.9}, "deepest_minimum_over_an_adatom_on_the_perfect_sheet_eV": {"r²SCAN+rVV10": -1.35, "HSE06+rVV10": -1.56, "rev-vdW-DF2": -1.14, "RPBE": -1.19}, "top_over_an_adatom_on_the_perfect_sheet_eV": {"r²SCAN+rVV10": 1.86, "HSE06+rVV10": 2.5, "rev-vdW-DF2": 1.24, "RPBE": 1.63}}, "agreement": {"barrier_from_above": "The 4 functionals span 1.69 eV (53% of r²SCAN+rVV10's value), and agree on the sign.", "binding_energy": "The 4 functionals span 0.80 eV (45% of r²SCAN+rVV10's value), and agree on the sign.", "top_over_the_free_atom": "The 4 functionals span 1.43 eV (99% of r²SCAN+rVV10's value), and agree on the sign."}, "rates": {"about": "log₁₀ of the passages a second of an atom at the upper landing, by Arrhenius's law with an assumed, and not calculated, attempt frequency of 10¹³ per second. It leaves out getting away on the far side, and the atom's leaving by easier ways.", "at_100_C": {"r²SCAN+rVV10": -30.4, "HSE06+rVV10": -42.0, "rev-vdW-DF2": -19.1, "RPBE": -25.1, "spread_in_decades": 22.8}, "at_400_C": {"r²SCAN+rVV10": -11.0, "HSE06+rVV10": -17.5, "rev-vdW-DF2": -4.8, "RPBE": -8.1, "spread_in_decades": 12.7}}, "landing_from_above": {"height_A": 2.09, "nearest_neighbours_A": {"C": [2.33, 2.42, 2.42, 2.52, 2.52]}, "guest_hirshfeld_moment_muB": 5.59, "guest_bader_charge_e": 0.67, "largest_move_of_a_sheet_atom_A": 0.04, "cell_moment_muB": {"r²SCAN+rVV10": 5.99, "HSE06+rVV10": 6.0, "rev-vdW-DF2": 5.9, "RPBE": 5.92}, "work_function_of_the_upper_face_eV": 4.58}, "top_of_the_path": {"height_A": -0.1, "nearest_neighbours_A": {"C": [1.75, 1.75, 1.87, 1.95, 1.95]}, "guest_hirshfeld_moment_muB": 2.33, "guest_bader_charge_e": 1.19, "sheet_bonds_opened": ["C–C from 1.52 to 2.48 Å", "C–C from 1.52 to 2.48 Å"], "largest_move_of_a_sheet_atom_A": 0.87, "cell_moment_muB": {"r²SCAN+rVV10": 1.0, "HSE06+rVV10": 1.0, "rev-vdW-DF2": 1.0, "RPBE": 1.0}, "work_function_of_the_upper_face_eV": 4.53, "energy_of_bending_the_sheet_alone_eV": 7.29}, "path": {"about": "From above to below, in r²SCAN+rVV10, without the finer mesh. Energies count from the landing from above, and the images' include the smearing's entropy.", "steps": [{"minimum_eV": 0.0, "height_A": 2.09, "nearest_neighbours_A": {"C": [2.33, 2.42, 2.42, 2.52, 2.52]}}, {"hop": "climbed", "top_eV": 0.18, "images_height_A": [2.09, 2.13, 2.12, 2.04, 1.82], "images_eV": [0.0, 0.08, 0.18, 0.15, 0.07], "images_cell_moment_muB": [6.0, 6.0, 6.0, 5.8, 5.0]}, {"minimum_eV": 0.07, "height_A": 1.82, "nearest_neighbours_A": {"C": [2.38, 2.38, 2.44, 2.44, 2.48]}}, {"hop": "climbed", "top_eV": 2.6, "images_height_A": [1.82, 1.81, 1.64, 1.3, 1.01, 0.89], "images_eV": [0.07, 0.16, 0.57, 1.69, 2.6, 2.38], "images_cell_moment_muB": [5.0, 5.0, 5.0, 3.8, 1.0, 1.0]}, {"minimum_eV": 2.38, "height_A": 0.89, "nearest_neighbours_A": {"C": [1.86, 1.86, 1.99, 1.99, 2.09]}}, {"hop": "a copy of another by symmetry", "top_eV": 3.19, "images_height_A": [0.89, 1.7, 1.51, 0.86, 0.69, -0.1, -1.12, -1.82], "images_eV": [2.38, 0.36, 1.08, 2.45, 2.74, 3.19, 2.1, 0.07], "images_cell_moment_muB": [1.0, 5.0, 5.0, 1.0, 1.0, 1.0, 3.0, 5.0], "its_dips_relaxed": [{"minimum_eV": 0.07, "height_A": 1.81, "nearest_neighbours_A": {"C": [2.37, 2.38, 2.44, 2.44, 2.48]}}]}, {"minimum_eV": 0.07, "height_A": -1.82, "nearest_neighbours_A": {"C": [2.38, 2.38, 2.44, 2.44, 2.48]}}, {"hop": "a copy of another by symmetry", "top_eV": 0.18, "images_height_A": [-1.82, -2.04, -2.12, -2.13, -2.09], "images_eV": [0.07, 0.15, 0.18, 0.08, 0.0], "images_cell_moment_muB": [5.0, 5.8, 6.0, 6.0, 6.0]}, {"minimum_eV": 0.0, "height_A": -2.09, "nearest_neighbours_A": {"C": [2.33, 2.42, 2.42, 2.52, 2.52]}}], "crosses_this_far_from_the_axis_A": 1.4, "higher_paths_tops_eV": [3.31]}, "structures": {"about": "Cartesian positions in Å, from r²SCAN+rVV10, of the guest and of 24 of the sheet's atoms about its way.", "cell": [[14.728, 0.0, 0.0], [-7.364, 12.755, 0.0], [0.0, 0.0, 14.0]], "empty": ["C -1.27 3.60 0.00", "C -0.17 2.70 0.00", "C 2.36 -2.65 0.00", "C 3.62 -3.43 0.00", "C 2.42 -1.20 0.00", "C 2.42 1.20 0.00", "C 3.75 0.69 0.00", "C 1.12 3.37 0.00", "C 2.36 2.65 0.00", "C 3.75 -0.70 0.00", "C -3.47 0.72 0.00", "C -2.48 -2.90 0.00", "C -1.27 -3.59 0.00", "C -3.48 -0.72 0.00", "C -2.25 -1.50 0.00", "C -2.25 1.50 0.00", "C -2.48 2.90 0.00", "C 1.16 -4.84 0.00", "C -0.17 -2.70 0.00", "C 1.12 -3.37 0.00", "C 0.00 0.00 0.00", "C 1.49 0.00 0.00", "C -0.74 1.29 0.00", "C -0.74 -1.29 0.00"], "landing_from_above": ["Mn -1.27 -2.21 2.08", "C -1.27 3.60 0.01", "C -0.17 2.70 0.00", "C 2.36 -2.65 0.00", "C 3.62 -3.43 0.01", "C 2.43 -1.20 0.01", "C 2.43 1.21 0.00", "C 3.75 0.70 0.01", "C 1.12 3.37 0.00", "C 2.36 2.66 0.00", "C 3.75 -0.70 0.01", "C -3.48 0.72 0.00", "C -2.48 -2.90 -0.02", "C -1.27 -3.60 -0.02", "C -3.49 -0.71 0.00", "C -2.26 -1.49 -0.02", "C -2.25 1.50 0.01", "C -2.48 2.90 0.01", "C 1.16 -4.84 0.00", "C -0.17 -2.70 -0.02", "C 1.13 -3.38 0.00", "C 0.02 0.03 0.00", "C 1.49 0.02 0.00", "C -0.73 1.30 0.00", "C -0.74 -1.28 0.01"], "top_of_the_path": ["Mn 0.68 -1.18 -0.43", "C -1.31 3.69 0.58", "C -0.23 2.85 0.41", "C 2.56 -2.97 -0.62", "C 3.75 -3.61 -0.29", "C 2.56 -1.58 -0.77", "C 2.39 1.32 -0.13", "C 3.66 0.63 -0.29", "C 1.10 3.44 0.25", "C 2.35 2.74 0.05", "C 3.71 -0.80 -0.51", "C -3.53 0.77 0.25", "C -2.37 -2.85 -0.29", "C -1.16 -3.61 -0.50", "C -3.55 -0.67 0.05", "C -2.33 -1.41 -0.13", "C -2.35 1.62 0.41", "C -2.54 2.98 0.58", "C 1.25 -5.06 -0.29", "C 0.09 -3.00 -0.77", "C 1.29 -3.70 -0.62", "C -0.23 0.39 0.01", "C 1.26 0.46 -0.18", "C -0.89 1.54 0.33", "C -1.03 -0.86 -0.18"]}, "notes_on_the_results": {"doubts": ["Another proposed path gave no reliable top, and could be lower."]}, "run_times": ["relaxation with r²SCAN+rVV10 in our DFT code (2 atoms): 4 s on 8 vCPUs (AMD EPYC).", "starting structures, relaxed by the learned potential PET-MAD-S 1.6 (70 atoms): 69 s on 4 vCPUs (AMD EPYC).", "r²SCAN+rVV10 relaxations in our DFT code, with searches for lower electronic states, 13 runs (70 to 71 atoms): 52 to 1,291 s each on 16 vCPUs (AMD EPYC, Intel Xeon).", "a search for resting places and paths, by the learned potential PET-MAD-S 1.6 (71 atoms): 1,087 s on 8 vCPUs (AMD EPYC).", "r²SCAN+rVV10 climbing elastic band in our DFT code, with a search for lower electronic states at its top, 9 runs (71 atoms): 1,260 to 5,097 s each on 16 vCPUs (AMD EPYC, AMD EPYC 9755, Intel Xeon).", "single points in our DFT code, with searches for lower electronic states, by r²SCAN+rVV10, rev-vdW-DF2, RPBE, 5 runs (1 to 71 atoms): 38 to 604 s each on 16 vCPUs (AMD EPYC, Intel Xeon, Intel Xeon 6975P-C).", "HSE06+rVV10 single point in our DFT code, started from r²SCAN+rVV10's, with searches for lower electronic states, 2 runs (71 atoms): 745 to 2,026 s each on 16 vCPUs (Intel Xeon).", "single points in our DFT code, with searches for lower electronic states, by r²SCAN+rVV10 (70 atoms): 312 s on 16 vCPUs (Intel Xeon).", "HSE06+rVV10 single point in our DFT code, started from r²SCAN+rVV10's, with searches for lower electronic states, 2 runs (1 to 70 atoms): 14 to 22 s each on one H200.", "r²SCAN+rVV10 relaxation of the solid metal in our DFT code (2 atoms): 13 s on 8 vCPUs (AMD EPYC)."]}